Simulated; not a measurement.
{"material": "amorphous Hf₀.₆Ta₀.₄O₂.₂ on InP", "family": "amorphous insulators on silicon, germanium and other cubic channels", "design": {"channel": "InP", "host": "Hf", "guest": "Ta", "share": 0.4, "nitrogen": 0}, "what": "one periodic stack of amorphous Hf₀.₆Ta₀.₄O₂.₂ and InP(001), with two interfaces", "formula": "Hf27In48Ta18O111P40", "method": "A stack is periodic, with two abrupt interfaces on InP(001), and has no native oxide, interlayer, hydrogen or fixed charge. Both of the channel's faces end in In. The insulator has just enough extra anions to take the electrons of the faces' cut bonds. The insulator was melted and quenched between the faces by the learned potential PET-MAD, with every mass set to 25 u, under restraints that keep the channel whole, its back bonds free of anions, the anions apart and the film unpolarised. Then r²SCAN relaxed it for up to about eight steps at one k-point, with the channel's inner planes held, and lined up the two sides by the potentials at their atoms. The insulator's edges are medians over 6 cells of the glass alone, which PET-MAD quenched and r²SCAN relaxed. They are from PBE0 with 1/ε∞ of exact exchange, in one snapshot of PET-MAD's zero-point and 300 K vibrations. The channel's edges are HSE06's at r²SCAN's lattice, with the valence edge raised as spin–orbit coupling raises r²SCAN's. The code is our DFT code, but for the channel's lattice and spin–orbit shift and the glass's ε∞, which are VASP's.", "check_against_measurements": {"summary": "This method failed its check, against internal photoemission from one group on 12 channels and photoemission from seven groups on silicon. Between channels, a change in the insulator's conduction edge over the channel's valence edge was 0.68 eV off (root mean square), where 0.5 was allowed and predicting no change gives 0.70. A change of insulator was 0.69 eV off for electrons, against 0.64, and 0.87 for holes, against 0.92. Without silica, both were about twice as far off as predicting no change. Against internal photoemission, the conduction edges of insulators other than silica lay 0.5 eV too low on silicon, on average, and 0.5 eV too high on germanium. Barriers for holes were 0.7 eV too high on average, and Al₂O₃'s and HfO₂'s on silicon 0.9 to 2.3 eV too high. Nine of the alloy channels weren't compared, SiGe among them. The channel's gap, which the barrier for electrons subtracts, is unchecked, as are the density, the permittivity and the bonds.", "properties": {}}, "caveats": ["The potential feels no long-range field, and it sets where the ions near the interface end up, and so the interface's dipole. Melting eight pairs again in r²SCAN moved their mean barriers by up to 0.7 eV, and the standard errors leave that out.", "A stack has a gap if r²SCAN gives it over 0.3 eV at its one k-point. The others are averaged in, and the mean is unsound if they are the majority.", "By our own rule, a cell is partly crystallised if its cations' strongest Bragg peak is over half a perfect crystal's. Glassy ones have 0.15 to 0.4 of it, and some lie between.", "The hybrid's gaps of these glasses can miss those of real films by about 2 eV either way. Silica's is 9.9 eV against a measured 8.9 (Afanas'ev and Stesmans, 2000)."], "this_stack": {"electron_barrier_ev": 2.356, "hole_barrier_ev": 2.225, "r2scan_gap_at_one_k_point_ev": 1.672}, "mean_of_all_stacks": {"electron_barrier_ev": 2.285, "hole_barrier_ev": 2.296, "percent_with_a_gap": 100.0}, "partly_crystallised": false, "strongest_bragg_peak_of_the_cations": 0.21, "mean_atom_of_the_channel_faces": {"bonds_to_insulator_anions": 2.5, "bonds_to_insulator_cations": 0.125, "bonds_along_the_face": 0.0, "share_with_under_four_bonds": 0.062}, "largest_force_left_ev_angstrom": 0.396, "quench_ps": 13.8, "structure_from_learned_potential": {"lattice_angstrom": [[11.81, 0.0, 0.0], [0.0, 11.81, 0.0], [0.0, 0.0, 32.646]], "sites_fractional": [["In", 0.0329, 0.0218, 0.462], ["In", 0.2777, 0.2191, 0.4558], ["In", 0.021, 0.5119, 0.4483], ["In", 0.25, 0.7565, 0.4577], ["In", 0.5178, 0.0114, 0.4513], ["In", 0.7636, 0.2526, 0.4576], ["In", 0.4782, 0.4846, 0.4445], ["In", 0.7326, 0.7592, 0.4538], ["P", 0.1425, 0.3637, 0.4111], ["P", 0.384, 0.1143, 0.4005], ["P", 0.1262, 0.879, 0.4112], ["P", 0.3742, 0.6378, 0.4075], ["P", 0.6355, 0.3772, 0.4078], ["P", 0.8894, 0.1238, 0.4123], ["P", 0.6274, 0.881, 0.4042], ["P", 0.8753, 0.6365, 0.4122], ["In", 0.0062, 0.2525, 0.3644], ["In", 0.2469, 0.9972, 0.3608], ["In", 0.001, 0.7552, 0.3636], ["In", 0.2511, 0.4993, 0.3631], ["In", 0.506, 0.2549, 0.3616], ["In", 0.7604, 0.0077, 0.363], ["In", 0.503, 0.753, 0.3609], ["In", 0.7551, 0.5063, 0.3633], ["P", 0.125, 0.125, 0.3165], ["P", 0.375, 0.375, 0.3165], ["P", 0.125, 0.625, 0.3165], ["P", 0.375, 0.875, 0.3165], ["P", 0.625, 0.125, 0.3165], ["P", 0.875, 0.375, 0.3165], ["P", 0.625, 0.625, 0.3165], ["P", 0.875, 0.875, 0.3165], ["In", 0.0, 0.0, 0.2713], ["In", 0.25, 0.25, 0.2713], ["In", 0.0, 0.5, 0.2713], ["In", 0.25, 0.75, 0.2713], ["In", 0.5, 0.0, 0.2713], ["In", 0.75, 0.25, 0.2713], ["In", 0.5, 0.5, 0.2713], ["In", 0.75, 0.75, 0.2713], ["P", 0.125, 0.375, 0.2261], ["P", 0.375, 0.125, 0.2261], ["P", 0.125, 0.875, 0.2261], ["P", 0.375, 0.625, 0.2261], ["P", 0.625, 0.375, 0.2261], ["P", 0.875, 0.125, 0.2261], ["P", 0.625, 0.875, 0.2261], ["P", 0.875, 0.625, 0.2261], ["In", 0.0, 0.25, 0.1809], ["In", 0.25, 0.0, 0.1809], ["In", 0.0, 0.75, 0.1809], ["In", 0.25, 0.5, 0.1809], ["In", 0.5, 0.25, 0.1809], ["In", 0.75, 0.0, 0.1809], ["In", 0.5, 0.75, 0.1809], ["In", 0.75, 0.5, 0.1809], ["P", 0.125, 0.125, 0.1357], ["P", 0.375, 0.375, 0.1357], ["P", 0.125, 0.625, 0.1357], ["P", 0.375, 0.875, 0.1357], ["P", 0.625, 0.125, 0.1357], ["P", 0.875, 0.375, 0.1357], ["P", 0.625, 0.625, 0.1357], ["P", 0.875, 0.875, 0.1357], ["In", 0.0084, 0.9969, 0.0889], ["In", 0.2526, 0.2444, 0.0889], ["In", 0.0067, 0.4926, 0.0909], ["In", 0.2472, 0.7521, 0.0903], ["In", 0.5017, 0.9986, 0.0915], ["In", 0.7522, 0.2475, 0.0889], ["In", 0.5098, 0.4883, 0.0917], ["In", 0.7582, 0.7452, 0.0925], ["P", 0.1271, 0.3683, 0.0442], ["P", 0.3778, 0.1148, 0.044], ["P", 0.1239, 0.8682, 0.0403], ["P", 0.3885, 0.6243, 0.0517], ["P", 0.6234, 0.3648, 0.0406], ["P", 0.8845, 0.125, 0.0432], ["P", 0.6377, 0.8774, 0.0512], ["P", 0.8912, 0.629, 0.0496], ["In", 0.9851, 0.2657, 0.9964], ["In", 0.2842, 0.961, 0.001], ["In", 0.9956, 0.7404, 0.9911], ["In", 0.268, 0.4999, 0.009], ["In", 0.5013, 0.2255, 0.9943], ["In", 0.7646, 0.9863, 0.0024], ["In", 0.5277, 0.7356, 0.0105], ["In", 0.7561, 0.51, 0.0101], ["O", 0.1898, 0.0757, 0.4871], ["O", 0.8001, 0.3171, 0.8351], ["O", 0.5818, 0.1702, 0.56], ["O", 0.092, 0.7848, 0.9357], ["O", 0.8821, 0.7132, 0.824], ["Hf", 0.1948, 0.5356, 0.6408], ["O", 0.4085, 0.3432, 0.4729], ["O", 0.0633, 0.3232, 0.8433], ["O", 0.3814, 0.6247, 0.5145], ["O", 0.2125, 0.7049, 0.6491], ["O", 0.6189, 0.1454, 0.4695], ["O", 0.6731, 0.3261, 0.5128], ["O", 0.4315, 0.8823, 0.7887], ["O", 0.8243, 0.5166, 0.7936], ["O", 0.6664, 0.6432, 0.9781], ["O", 0.0502, 0.4829, 0.515], ["Hf", 0.3037, 0.0668, 0.6187], ["O", 0.1479, 0.522, 0.7976], ["O", 0.8868, 0.9556, 0.6619], ["O", 0.6562, 0.2162, 0.9004], ["O", 0.4674, 0.3527, 0.5561], ["O", 0.0825, 0.246, 0.5279], ["Ta", 0.6639, 0.0702, 0.9185], ["O", 0.0048, 0.2862, 0.9317], ["Ta", 0.498, 0.8692, 0.681], ["O", 0.0503, 0.036, 0.9215], ["O", 0.8338, 0.6838, 0.7282], ["O", 0.2792, 0.995, 0.9379], ["O", 0.2117, 0.283, 0.741], ["Ta", 0.7329, 0.7538, 0.9386], ["O", 0.6377, 0.8785, 0.9396], ["O", 0.5103, 0.0206, 0.9084], ["O", 0.7785, 0.9115, 0.7265], ["O", 0.1765, 0.628, 0.5791], ["O", 0.3907, 0.7755, 0.5769], ["Hf", 0.9937, 0.0981, 0.6578], ["Hf", 0.211, 0.552, 0.5265], ["O", 0.5996, 0.6632, 0.5706], ["O", 0.1989, 0.0611, 0.8628], ["O", 0.7919, 0.4209, 0.9091], ["O", 0.5642, 0.3061, 0.8236], ["O", 0.4028, 0.1144, 0.8325], ["Ta", 0.8731, 0.5317, 0.7373], ["Hf", 0.2063, 0.6076, 0.7503], ["Ta", 0.3077, 0.9551, 0.814], ["O", 0.748, 0.0041, 0.8739], ["O", 0.8607, 0.2025, 0.5126], ["Hf", 0.658, 0.3691, 0.8726], ["O", 0.6337, 0.1038, 0.9776], ["O", 0.8787, 0.3667, 0.5652], ["O", 0.3604, 0.9303, 0.8713], ["O", 0.2044, 0.8511, 0.8291], ["O", 0.2462, 0.2521, 0.8987], ["O", 0.8635, 0.8336, 0.913], ["O", 0.0771, 0.4215, 0.6537], ["O", 0.1408, 0.1217, 0.6274], ["O", 0.6006, 0.6963, 0.4888], ["O", 0.2432, 0.9094, 0.6353], ["O", 0.4189, 0.8516, 0.9804], ["Hf", 0.748, 0.2439, 0.56], ["Ta", 0.9246, 0.3889, 0.8179], ["O", 0.1478, 0.6257, 0.986], ["O", 0.2648, 0.1868, 0.571], ["Hf", 0.0901, 0.1142, 0.5648], ["O", 0.4049, 0.2187, 0.6311], ["O", 0.8179, 0.8202, 0.5757], ["O", 0.2471, 0.4059, 0.549], ["O", 0.3609, 0.3637, 0.9856], ["O", 0.6309, 0.0695, 0.7936], ["Ta", 0.1908, 0.6414, 0.9298], ["Hf", 0.6464, 0.9189, 0.766], ["O", 0.5858, 0.2993, 0.6956], ["Ta", 0.4914, 0.7347, 0.529], ["O", 0.7886, 0.8927, 0.4922], ["O", 0.6327, 0.1374, 0.6457], ["O", 0.7835, 0.7254, 0.6464], ["O", 0.8955, 0.384, 0.4666], ["O", 0.4126, 0.0152, 0.5715], ["O", 0.0546, 0.2096, 0.7005], ["O", 0.1051, 0.0006, 0.699], ["O", 0.8256, 0.8107, 0.9857], ["O", 0.7488, 0.0549, 0.5681], ["O", 0.2327, 0.0475, 0.7723], ["Ta", 0.9386, 0.4527, 0.9259], ["Hf", 0.5736, 0.0306, 0.5932], ["Hf", 0.1525, 0.4804, 0.8554], ["O", 0.2301, 0.822, 0.5176], ["O", 0.1197, 0.6483, 0.874], ["Hf", 0.9498, 0.7158, 0.8777], ["O", 0.6671, 0.9218, 0.638], ["O", 0.026, 0.5492, 0.7265], ["O", 0.4323, 0.2153, 0.9344], ["Hf", 0.7345, 0.0308, 0.6779], ["Ta", 0.5155, 0.1762, 0.7981], ["O", 0.3173, 0.4783, 0.8692], ["O", 0.3567, 0.8483, 0.7001], ["O", 0.1983, 0.9752, 0.5682], ["O", 0.1659, 0.6079, 0.4696], ["Ta", 0.4884, 0.7084, 0.7804], ["O", 0.4415, 0.6791, 0.8343], ["Ta", 0.3439, 0.3267, 0.5865], ["O", 0.4073, 0.1143, 0.4952], ["O", 0.5274, 0.7054, 0.9149], ["O", 0.224, 0.5019, 0.7028], ["O", 0.7581, 0.6738, 0.8878], ["O", 0.012, 0.881, 0.8662], ["O", 0.8969, 0.4213, 0.9826], ["O", 0.6091, 0.6108, 0.7782], ["Ta", 0.1946, 0.1306, 0.7247], ["O", 0.945, 0.1182, 0.8594], ["O", 0.4435, 0.876, 0.4968], ["O", 0.6504, 0.8036, 0.8093], ["Hf", 0.3527, 0.3709, 0.9248], ["Hf", 0.2355, 0.7954, 0.5877], ["O", 0.9583, 0.371, 0.7606], ["O", 0.1204, 0.4778, 0.9204], ["Ta", 0.8645, 0.7996, 0.6868], ["Hf", 0.3145, 0.9827, 0.5209], ["Hf", 0.4687, 0.5768, 0.8817], ["O", 0.3122, 0.1097, 0.6884], ["O", 0.454, 0.1885, 0.7471], ["Hf", 0.3535, 0.1044, 0.8962], ["O", 0.3253, 0.4465, 0.6251], ["O", 0.5629, 0.8011, 0.7313], ["Hf", 0.7254, 0.6527, 0.8248], ["Hf", 0.1798, 0.8384, 0.6883], ["O", 0.3302, 0.5549, 0.9418], ["O", 0.0134, 0.7766, 0.6794], ["O", 0.1689, 0.7637, 0.7424], ["O", 0.8351, 0.1714, 0.6794], ["Ta", 0.6668, 0.7706, 0.604], ["O", 0.3723, 0.6318, 0.7553], ["O", 0.5979, 0.875, 0.5649], ["Hf", 0.4881, 0.1672, 0.6836], ["O", 0.9322, 0.613, 0.9363], ["O", 0.9488, 0.1225, 0.5988], ["O", 0.4603, 0.0019, 0.6462], ["Hf", 0.0824, 0.1817, 0.8865], ["O", 0.2934, 0.7634, 0.9123], ["Hf", 0.7298, 0.308, 0.6675], ["Hf", 0.4487, 0.8543, 0.9202], ["Hf", 0.5215, 0.2471, 0.5086], ["O", 0.8225, 0.0447, 0.9432], ["O", 0.958, 0.5003, 0.862], ["Ta", 0.9607, 0.344, 0.5192], ["Ta", 0.9059, 0.9913, 0.8924], ["Hf", 0.1725, 0.8997, 0.8926], ["O", 0.511, 0.4174, 0.9067], ["O", 0.9872, 0.9927, 0.5276], ["O", 0.8068, 0.4422, 0.6978], ["O", 0.5414, 0.7537, 0.6449], ["O", 0.5807, 0.0112, 0.7114], ["O", 0.7108, 0.3306, 0.6111], ["Hf", 0.0918, 0.3801, 0.7125], ["O", 0.6195, 0.5329, 0.8549], ["Ta", 0.8368, 0.9447, 0.542]]}, "structure_after_r2scan": {"lattice_angstrom": [[11.81, 0.0, 0.0], [0.0, 11.81, 0.0], [0.0, 0.0, 32.646]], "sites_fractional": [["In", 0.0158, 0.0137, 0.4582], ["In", 0.2551, 0.2201, 0.4541], ["In", 1.0, 0.5084, 0.4468], ["In", 0.2409, 0.7503, 0.4575], ["In", 0.4995, 0.0115, 0.4495], ["In", 0.7429, 0.2482, 0.456], ["In", 0.4699, 0.4851, 0.4436], ["In", 0.7203, 0.772, 0.4589], ["P", 0.1285, 0.3645, 0.4103], ["P", 0.3698, 0.1177, 0.3996], ["P", 0.1202, 0.8755, 0.4101], ["P", 0.3673, 0.6372, 0.4065], ["P", 0.6257, 0.378, 0.4065], ["P", 0.8777, 0.1237, 0.4112], ["P", 0.6195, 0.8824, 0.4048], ["P", 0.8607, 0.6423, 0.4133], ["In", 0.9995, 0.2478, 0.3637], ["In", 0.2415, 0.9923, 0.3602], ["In", 0.9957, 0.7504, 0.364], ["In", 0.2463, 0.4958, 0.3633], ["In", 0.5007, 0.2511, 0.3615], ["In", 0.7557, 0.0038, 0.3629], ["In", 0.5009, 0.7503, 0.3611], ["In", 0.7515, 0.5055, 0.3638], ["P", 0.125, 0.125, 0.3165], ["P", 0.375, 0.375, 0.3165], ["P", 0.125, 0.625, 0.3165], ["P", 0.375, 0.875, 0.3165], ["P", 0.625, 0.125, 0.3165], ["P", 0.875, 0.375, 0.3165], ["P", 0.625, 0.625, 0.3165], ["P", 0.875, 0.875, 0.3165], ["In", 0.0, 0.0, 0.2713], ["In", 0.25, 0.25, 0.2713], ["In", 0.0, 0.5, 0.2713], ["In", 0.25, 0.75, 0.2713], ["In", 0.5, 0.0, 0.2713], ["In", 0.75, 0.25, 0.2713], ["In", 0.5, 0.5, 0.2713], ["In", 0.75, 0.75, 0.2713], ["P", 0.125, 0.375, 0.2261], ["P", 0.375, 0.125, 0.2261], ["P", 0.125, 0.875, 0.2261], ["P", 0.375, 0.625, 0.2261], ["P", 0.625, 0.375, 0.2261], ["P", 0.875, 0.125, 0.2261], ["P", 0.625, 0.875, 0.2261], ["P", 0.875, 0.625, 0.2261], ["In", 0.0, 0.25, 0.1809], ["In", 0.25, 0.0, 0.1809], ["In", 0.0, 0.75, 0.1809], ["In", 0.25, 0.5, 0.1809], ["In", 0.5, 0.25, 0.1809], ["In", 0.75, 0.0, 0.1809], ["In", 0.5, 0.75, 0.1809], ["In", 0.75, 0.5, 0.1809], ["P", 0.125, 0.125, 0.1357], ["P", 0.375, 0.375, 0.1357], ["P", 0.125, 0.625, 0.1357], ["P", 0.375, 0.875, 0.1357], ["P", 0.625, 0.125, 0.1357], ["P", 0.875, 0.375, 0.1357], ["P", 0.625, 0.625, 0.1357], ["P", 0.875, 0.875, 0.1357], ["In", 0.0071, 0.9977, 0.0884], ["In", 0.2514, 0.2446, 0.089], ["In", 0.0001, 0.4975, 0.091], ["In", 0.2453, 0.7546, 0.0902], ["In", 0.4996, 0.0011, 0.0906], ["In", 0.7498, 0.2498, 0.0884], ["In", 0.5058, 0.4922, 0.0913], ["In", 0.7557, 0.7481, 0.0916], ["P", 0.1164, 0.3652, 0.0452], ["P", 0.3755, 0.1186, 0.0418], ["P", 0.1219, 0.868, 0.0387], ["P", 0.3833, 0.6271, 0.0505], ["P", 0.6175, 0.3678, 0.0396], ["P", 0.8826, 0.1274, 0.0423], ["P", 0.6334, 0.8783, 0.0491], ["P", 0.8873, 0.6319, 0.047], ["In", 0.9763, 0.2707, 0.9944], ["In", 0.2819, 0.9629, 0.9989], ["In", 0.9968, 0.7395, 0.9884], ["In", 0.251, 0.5012, 0.0128], ["In", 0.4962, 0.2338, 0.9917], ["In", 0.7598, 0.9922, 0.0012], ["In", 0.5196, 0.7398, 0.008], ["In", 0.7465, 0.5152, 0.0084], ["O", 0.1673, 0.0774, 0.4857], ["O", 0.7898, 0.3117, 0.8363], ["O", 0.5474, 0.173, 0.5583], ["O", 0.0817, 0.784, 0.9307], ["O", 0.8807, 0.7204, 0.8242], ["Hf", 0.1476, 0.5348, 0.6355], ["O", 0.3886, 0.3456, 0.4686], ["O", 0.0603, 0.3199, 0.8385], ["O", 0.3598, 0.6281, 0.512], ["O", 0.1676, 0.7051, 0.6445], ["O", 0.5961, 0.1481, 0.4684], ["O", 0.6412, 0.3327, 0.5104], ["O", 0.4236, 0.9395, 0.7856], ["O", 0.826, 0.5161, 0.7986], ["O", 0.655, 0.647, 0.9741], ["O", 0.0225, 0.4847, 0.5135], ["Hf", 0.2671, 0.0657, 0.6168], ["O", 0.1421, 0.5182, 0.792], ["O", 0.8519, 0.9505, 0.6649], ["O", 0.6461, 0.2216, 0.8996], ["O", 0.4359, 0.3524, 0.5545], ["O", 0.0497, 0.2441, 0.5261], ["Ta", 0.6567, 0.0759, 0.9176], ["O", 0.9939, 0.2968, 0.9284], ["Ta", 0.4652, 0.872, 0.679], ["O", 0.0414, 0.0452, 0.9198], ["O", 0.794, 0.6807, 0.731], ["O", 0.2675, 0.0047, 0.9366], ["O", 0.1724, 0.2892, 0.7354], ["Ta", 0.7309, 0.7592, 0.9376], ["O", 0.6309, 0.8788, 0.9373], ["O", 0.5024, 0.0296, 0.9085], ["O", 0.7325, 0.907, 0.7264], ["O", 0.1465, 0.6255, 0.5745], ["O", 0.3601, 0.7745, 0.5752], ["Hf", 0.9618, 0.0849, 0.6549], ["Hf", 0.189, 0.5485, 0.5228], ["O", 0.5769, 0.6668, 0.57], ["O", 0.1902, 0.069, 0.86], ["O", 0.7714, 0.4301, 0.9087], ["O", 0.5585, 0.3123, 0.8182], ["O", 0.3881, 0.1364, 0.8334], ["Ta", 0.8179, 0.5238, 0.7383], ["Hf", 0.2221, 0.5897, 0.746], ["Ta", 0.2884, 0.9821, 0.813], ["O", 0.7405, 0.0102, 0.8727], ["O", 0.8279, 0.203, 0.5132], ["Hf", 0.6433, 0.3714, 0.8696], ["O", 0.6286, 0.1081, 0.9764], ["O", 0.8501, 0.3638, 0.5659], ["O", 0.3536, 0.9454, 0.869], ["O", 0.2012, 0.8625, 0.8265], ["O", 0.2344, 0.2565, 0.8974], ["O", 0.8582, 0.8407, 0.9106], ["O", 0.0325, 0.42, 0.6481], ["O", 0.1015, 0.1278, 0.622], ["O", 0.581, 0.7025, 0.4889], ["O", 0.2036, 0.9089, 0.6334], ["O", 0.4123, 0.8515, 0.976], ["Hf", 0.711, 0.2524, 0.5578], ["Ta", 0.9132, 0.3793, 0.8164], ["O", 0.1563, 0.6299, 0.9814], ["O", 0.2346, 0.1814, 0.5666], ["Hf", 0.0645, 0.1032, 0.5586], ["O", 0.3668, 0.2183, 0.628], ["O", 0.789, 0.8342, 0.5785], ["O", 0.2224, 0.3968, 0.5395], ["O", 0.3465, 0.3872, 0.981], ["O", 0.6181, 0.0767, 0.7903], ["Ta", 0.1956, 0.6423, 0.925], ["Hf", 0.5914, 0.9196, 0.7679], ["O", 0.5352, 0.3109, 0.689], ["Ta", 0.4702, 0.7372, 0.5289], ["O", 0.7679, 0.9042, 0.4982], ["O", 0.5962, 0.1395, 0.6476], ["O", 0.75, 0.7284, 0.6483], ["O", 0.8731, 0.3796, 0.4655], ["O", 0.3818, 0.0159, 0.5704], ["O", 0.0169, 0.2068, 0.6956], ["O", 0.0719, 0.999, 0.6959], ["O", 0.8231, 0.8112, 0.9833], ["O", 0.7149, 0.0664, 0.5701], ["O", 0.1989, 0.0612, 0.7713], ["Ta", 0.9185, 0.4527, 0.9233], ["Hf", 0.541, 0.0348, 0.5926], ["Hf", 0.1469, 0.4783, 0.8504], ["O", 0.2051, 0.822, 0.5153], ["O", 0.1147, 0.6454, 0.8708], ["Hf", 0.9503, 0.7229, 0.8781], ["O", 0.6335, 0.9275, 0.6373], ["O", 0.9627, 0.5338, 0.7199], ["O", 0.4205, 0.2298, 0.9337], ["Hf", 0.7019, 0.0277, 0.6791], ["Ta", 0.5007, 0.1817, 0.7959], ["O", 0.3124, 0.4732, 0.859], ["O", 0.323, 0.8508, 0.6959], ["O", 0.1731, 0.9714, 0.5654], ["O", 0.1489, 0.6031, 0.4662], ["Ta", 0.5086, 0.6578, 0.7665], ["O", 0.4348, 0.6512, 0.8167], ["Ta", 0.3087, 0.3233, 0.5824], ["O", 0.3838, 0.1146, 0.4932], ["O", 0.5165, 0.7214, 0.8975], ["O", 0.177, 0.5028, 0.6976], ["O", 0.7583, 0.6753, 0.8871], ["O", 0.0069, 0.8886, 0.864], ["O", 0.8827, 0.4208, 0.9812], ["O", 0.6351, 0.5683, 0.7668], ["Ta", 0.1558, 0.1354, 0.7222], ["O", 0.939, 0.1217, 0.8561], ["O", 0.4201, 0.8766, 0.4947], ["O", 0.6272, 0.7778, 0.8008], ["Hf", 0.3344, 0.3865, 0.9206], ["Hf", 0.204, 0.7937, 0.5845], ["O", 0.9268, 0.3531, 0.7598], ["O", 0.1521, 0.4756, 0.9172], ["Ta", 0.8269, 0.797, 0.6913], ["Hf", 0.2922, 0.9823, 0.5187], ["Hf", 0.4586, 0.5785, 0.8726], ["O", 0.274, 0.1137, 0.6862], ["O", 0.431, 0.1934, 0.7462], ["Hf", 0.346, 0.1148, 0.8966], ["O", 0.2761, 0.4438, 0.6194], ["O", 0.5255, 0.7898, 0.7297], ["Hf", 0.7288, 0.6542, 0.825], ["Hf", 0.1463, 0.8305, 0.6864], ["O", 0.346, 0.5766, 0.9271], ["O", 0.9782, 0.7762, 0.6866], ["O", 0.1696, 0.7388, 0.7371], ["O", 0.803, 0.1672, 0.6713], ["Ta", 0.6412, 0.7757, 0.604], ["O", 0.3908, 0.5885, 0.7384], ["O", 0.5646, 0.8774, 0.565], ["Hf", 0.4485, 0.1714, 0.6823], ["O", 0.9325, 0.6115, 0.9351], ["O", 0.9243, 0.0528, 0.5921], ["O", 0.4248, 0.0039, 0.6444], ["Hf", 0.0745, 0.189, 0.8839], ["O", 0.2834, 0.7783, 0.9079], ["Hf", 0.6845, 0.3025, 0.6641], ["Hf", 0.4411, 0.8607, 0.9151], ["Hf", 0.4925, 0.2492, 0.5062], ["O", 0.8164, 0.0497, 0.9418], ["O", 0.9568, 0.4871, 0.8637], ["Ta", 0.933, 0.3461, 0.5193], ["Ta", 0.8996, 0.9978, 0.8906], ["Hf", 0.1661, 0.9079, 0.891], ["O", 0.4976, 0.4219, 0.9], ["O", 0.9686, 0.9925, 0.5202], ["O", 0.7555, 0.4268, 0.6999], ["O", 0.5112, 0.757, 0.6433], ["O", 0.5419, 0.0058, 0.7108], ["O", 0.6721, 0.3388, 0.6088], ["Hf", 0.0444, 0.3803, 0.7075], ["O", 0.6183, 0.5359, 0.8505], ["Ta", 0.8204, 0.9635, 0.5479]]}, "definitions": "The barrier for holes is the channel's valence edge less the insulator's, and that for electrons is the insulator's conduction edge less the channel's. By our own rule, the glass's valence edge passes over one filled level for every 20 anions, which in oxides usually puts it 0.2 to 0.7 eV under the highest, and with nitrogen can put it further. Its conduction edge passes over up to as many empty levels that are spread over fewer than ten atoms.", "run_times": ["r²SCAN and HSE06 on the channel's crystal in our DFT code (8 atoms): 28 s on 16 vCPUs (AMD EPYC).", "melt, quench and vibrations of the glass with PET-MAD, 6 runs (96 atoms): 2,324 to 2,488 s each on 4 vCPUs (AMD EPYC).", "r²SCAN relaxation of the glass in our DFT code, 6 runs (96 atoms): 133 to 468 s each on 16 vCPUs (AMD EPYC, Intel Xeon).", "levels of the glass in our DFT code, once with HSE06 and twice with dielectric-dependent PBE0, 6 runs (96 atoms): 323 to 641 s each on 16 vCPUs (AMD EPYC, Intel Xeon).", "melt and quench of the insulator on the channel with PET-MAD, 10 runs (244 atoms): 1,042 to 1,376 s each on 16 vCPUs (AMD EPYC).", "r²SCAN relaxation of the stack in our DFT code, 10 runs (244 atoms): 355 to 905 s each on 16 vCPUs (AMD EPYC, Intel Xeon)."]}